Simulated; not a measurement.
{"formula": "La6Ga11NbO28", "space_group": "C2", "property": "spin–orbit splittings at the band edges", "method": {"name": "r²SCAN with spin–orbit coupling", "program": "dft", "known_error": "In our tests on 11 semiconductors with no atom heavier than tellurium, r²SCAN's split-off energies were typically 5% under the measured ones (in Carrier and Wei, arXiv:cond-mat/0403409), while its gaps are usually too narrow, and its spin splittings have had only one test against measurement (Sakano et al., arXiv:1205.3005)."}, "notes": ["The bands, and so the gap, were made self-consistent with spin–orbit coupling, with no atom moved.", "But for a few atoms, the crystal's cell is nearly 2 copies of a smaller one. The smaller cell's bands and phonon branches are folded into this one's zone, so a gap may be direct, or a state or mode lie at Γ, only by that folding.", "Coordinates of k are in the reciprocal axes of the conventional cell.", "The remaining notes are on the crystal's structure and ground state.", "In a wide-gap oxide of Ti, V, Nb, Ta, Mo or W, the gap in r²SCAN is typically 0 to 15% below the measured edge of absorption, by our tests."], "caution": "Some of these results are doubtful; see the notes after them.", "structure": {"cell": {"a": 17.583, "b": 8.239, "c": 10.249, "beta": 125.61}, "sites": [["La", "2a", 0, 0, 0], ["La", "2b", 0, 0.9855, 0.5], ["La", "4c", 0.21, 0.6293, 0.2093], ["La", "4c", 0.2141, 0.6296, 0.7145], ["Ga", "2a", 0, 0.4182, 0], ["Ga", "4c", 0.0039, 0.6563, 0.2448], ["Ga", "4c", 0.1187, 0.2954, 0.363], ["Ga", "4c", 0.1218, 0.3008, 0.8783], ["Ga", "4c", 0.1642, 0.9199, 0.8986], ["Ga", "4c", 0.1688, 0.9156, 0.4028], ["Nb", "2b", 0, 0.4164, 0.5], ["O", "4c", 0.0364, 0.2376, 0.9149], ["O", "4c", 0.0414, 0.2368, 0.4256], ["O", "4c", 0.0687, 0.57, 0.453], ["O", "4c", 0.0695, 0.8009, 0.7272], ["O", "4c", 0.073, 0.5612, 0.9512], ["O", "4c", 0.0771, 0.8004, 0.2244], ["O", "4c", 0.1073, 0.4557, 0.2303], ["O", "4c", 0.1103, 0.445, 0.7265], ["O", "4c", 0.1541, 0.1193, 0.8079], ["O", "4c", 0.1553, 0.1136, 0.3063], ["O", "4c", 0.1655, 0.9141, 0.5755], ["O", "4c", 0.1683, 0.9206, 0.0785], ["O", "4c", 0.2254, 0.3363, 0.5719], ["O", "4c", 0.2311, 0.3375, 0.0806]], "relaxed_in": "r²SCAN", "starting_structure": "a calculated one from the Materials Project"}, "values": {"r²SCAN_gap_without_the_coupling_eV": 3.93, "r²SCAN_gap_with_the_coupling_eV": 3.91, "valence_top_at": "near k = (0.75, 0, −0.71)", "conduction_bottom_at": "Γ", "valence_spin_splitting_meV": 27, "valence_spin_splitting_coefficient_α_eV_Å": 0.13, "conduction_spin_splitting_meV": 0, "conduction_spin_splitting_coefficient_α_eV_Å": "under 0.05"}, "measured": ["Measured on La3Ga5.5Nb0.5O14 (Ca3Ga2Ge4O14 type, trigonal (also called orthorhombic in the paper), P321): band gap 3.95 eV (powder, 300 K, UV-vis absorption)."], "ground_state": {"method": "r²SCAN", "program": "dft", "energy_above_hull_meV_per_atom": 6, "magnetic_order": "none"}, "notes_on_the_results": {"notes": ["Without the coupling, the conduction edge at Γ has three levels within 231 meV. With it, the second pair of levels there lies 189 meV higher than the first, and the third 272 meV higher. The closest fit to one threefold level has a split-off energy of 104 meV, with the reverse of the coupling's sign in p orbitals. That doesn't count as a value, since they may be unrelated f levels of La.", "Without the coupling, the valence edge isn't a threefold level that lies clear of the other bands, so it gets no split-off energy.", "Spins at the valence edge: the band's two branches lie 27 meV apart. The edge lies 0.180 Å⁻¹ from the zone-boundary point k = (1, 0, 0), where time reversal makes them meet, and 13 meV higher than the band there. Near that point they part by 2αk, with a linear coefficient α of 0.13 eV Å roughly along [1 0 −3] and under 0.05 across it. The spins keep mostly to one axis, roughly along [0 0 1]. Their component along it makes up 92% of their squared length, with each direction of k weighted by its splitting squared. But the spin–orbit field that splits the branches keeps less to one axis than the spins do, since they follow it more fully along some axes than along others. The field's share, which is the largest α² over the sum of α² along α's three principal axes, is 87%, and counts as the overall share. Rashba's pattern makes up 4% of the spins' squared length, with the same weights.", "Spins at the conduction edge: the band's two branches lie within 1 meV of each other. Near Γ they have no splitting that is linear in k, or one with a coefficient under 0.05 eV Å. The fit gives about 0.040, which is too small to be resolved here.", "The remaining notes are on the crystal's structure and ground state.", "The crystal's relaxation began in space group P1 with 46 atoms in the primitive cell, and ended within 0.03 Å of the higher symmetry of space group C2.", "Learned potentials relaxed some other structures of this formula and put them higher, and DFT didn't calculate them, so one may still be lower."]}, "run_times": {"this_property": ["r²SCAN+SOC single point with band energies (46 atoms, 3×3×3 k-mesh, with a search for the band edges over many further k-points): 6.6 min on 16 vCPUs (AMD EPYC)."]}}